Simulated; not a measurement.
{"formula": "BaPd2Sn5", "space_group": "Immm", "property": "Bader charges", "method": {"name": "r²SCAN, with Bader's analysis of the density", "program": "our DFT code", "known_error": "In our tests on over 100 crystals, our DFT code's and VASP's mean charges of an element differed by 0.01 e in the median, and by about 0.3 e at most, in perchlorates, where our DFT code's match a calculation with all the electrons."}, "notes": ["Sites are numbered by element in the order of the structure's list, and are given only where an element's atoms differ by 0.05 e or more.", "A Bader charge is not an oxidation state: in a salt it's usually smaller, and in an alloy it also counts how the atoms share the space.", "Our own script averages the atoms' charges, and gives any maximum of the density on a bond between two like atoms of a non-metal or metalloid to those atoms.", "Electrons between the atoms, as in an electride, count as an atom's unless the density has a maximum there.", "The values leave out spin–orbit coupling."], "values": {"mean_charges_e": {"Ba": 1.3, "Pd": -0.81, "Sn": 0.06}, "charges_of_unlike_sites_e": {"Sn1": 0.14, "Sn2": 0.04}, "mean_basin_volumes_Å3": {"Ba": 29.5, "Pd": 22.4, "Sn": 26.8}}, "structure": {"cell": {"a": 4.511, "b": 7.717, "c": 11.967}, "sites": [["Ba", "2a", 0, 0, 0], ["Pd", "4j", 0.5, 0, 0.2789], ["Sn", "2d", 0.5, 0, 0.5], ["Sn", "8l", 0, 0.2032, 0.3446]], "relaxed_in": "r²SCAN", "starting_structure": "a calculated one from the Alexandria database"}, "ground_state": {"method": "r²SCAN", "program": "our DFT code", "energy_above_hull_meV_per_atom": 119, "magnetic_order": "none"}, "run_times": {"this_property": ["Our DFT code, r²SCAN single point with Bader charges (8 atoms, 540 k-points): 57 s on 4 vCPUs (Intel Xeon)."]}}